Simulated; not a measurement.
{"formula": "ErCo9Si2", "space_group": "I4_1/amd", "property": "relaxed structure and formation energy", "method": {"name": "r²SCAN", "program": "our DFT code", "known_error": "On magnetic metals in our tests, it missed measured formation enthalpies by 0.08 eV per atom and volumes by 2% on average. Its competing phases and elements may have used any of our builds. Put on one zero, their energies agreed within 0.13 meV per atom in nine of ten, but about one magnetic run in fifty ended in another state."}, "notes": ["A learned potential took the relaxation's first steps, and DFT finished it. No distortion of lower symmetry was looked for, except any that an order of spins or orbitals brings, so the crystal may be unstable against one.", "The hull is built from a list of measured and predicted phases of these elements, in the same method. Most of those were relaxed by a learned potential and then loosely by DFT, which in a few left the potential's cell as it was.", "The states at the Fermi level are averaged over about 0.1 eV.", "A label such as Co1 counts that element's sites, in the structure's order.", "The formation energy is relative to hcp Er (taken without spin, though weak 5d moments would lower that metal by about 20 meV per atom in r²SCAN with 4f frozen), ferromagnetic fcc Co (lower in r²SCAN than its usual form) and diamond Si.", "Our list of phases has no other structure of this formula, so none was compared.", "Er is calculated as trivalent, with its 4f electrons held in the core, so their moment and levels are left out. Its PAW file is pslibrary's, regenerated with an added f projector that was set by agreement with VASP.", "Holding 4f in the core leaves false steps in formation energy from one lanthanide to the next. The energy above the hull mostly cancels these steps. r²SCAN puts the magnetic metals Cr, Fe and Co too low in energy beside many of their compounds, so one that has been made can seem unstable, most of all where that element is among its competing phases. In our tests, the formation energies of CoSb, Co₂P, Zr₂Co, HfCo₂, FeGe, FeSi and Cr₃Si lay about 0.1 to 0.2 eV per atom above measured ones, but those of Pt's alloys with Cr or Fe (CrPt₃, FePt, FePt₃ and Fe₃Pt) lay about as far below. A frozen 4f shell overstates the lanthanides' contraction.", "r²SCAN can give a metal moments that are too large, or that the real one lacks, and can choose the wrong order."], "values": {"formation_energy_eV_per_atom": -0.232, "energy_above_hull_meV_per_atom": 92, "band_gap_eV": 0.0, "states_at_fermi_level_per_eV_per_atom": 0.8, "unenhanced_sommerfeld_coefficient_mJ_per_K2_per_mol_of_atoms": 1.89, "density_g_per_cm3": 8.66, "volume_Å3_per_atom": 12.05, "magnetic_order_without_4f_moments": "ferromagnetic", "kind_of_order_is_decided_in_this_method": true, "net_moment_without_4f_moments_μB_per_formula_unit": 12.58, "dimensions_of_bonding": 3, "is_polar": false, "nearest_neighbours_Å": {"Co–Co": 2.31, "Co–Si": 2.34, "Er–Co": 3.03}, "neighbours": {"Er": "18 Co (8 at 3.03, 8 at 3.05 and 2 at 3.18 Å) and 4 Si at 3.37 Å", "Co1": "4 Si at 2.51 Å, 8 Co at 2.58 Å and 2 Er at 3.18 Å", "Co2": "8 Co at 2.31 to 2.66 Å, 2 Si at 2.34 and 2.36 Å and 2 Er at 3.03 and 3.05 Å", "Si": "10 Co (4 at 2.34, 4 at 2.36 and 2 at 2.51 Å) and 2 Er at 3.37 Å"}, "shortest_distances_of_other_pairs_Å": {"Si–Si": 3.73}, "lowest_mixture_of_other_formulas": [{"formula": "Co", "share_of_atoms": 0.583}, {"formula": "ErCo2Si2", "space_group": "I4/mmm", "share_of_atoms": 0.417, "formation_energy_eV_per_atom": -0.778, "structure_is_from": "the Materials Project"}], "energy_above_that_mixture_meV_per_atom": 92}, "structure": {"origin_choice": 2, "cell": {"a": 9.541, "c": 6.353}, "sites": [["Er", "4a", 0, 0.75, 0.125], ["Co", "4b", 0, 0.25, 0.375], ["Co", "32i", 0.1213, 0.0431, 0.1866], ["Si", "8d", 0, 0, 0.5]], "relaxed_in": "r²SCAN", "before_relaxation": {"source": "a calculated one from the Materials Project", "space_group": "I4_1/amd", "origin_choice": 2, "cell": {"a": 9.648, "c": 6.257}, "sites": [["Er", "4a", 0, 0.75, 0.125], ["Co", "4b", 0, 0.25, 0.375], ["Co", "32i", 0.1234, 0.0448, 0.1822], ["Si", "8d", 0, 0, 0.5]]}}, "notes_on_the_results": {"notes": ["The relaxed crystal is itself among the listed phases, one from the Materials Project, and the Materials Project or the COD lists a sample in its space group."]}, "run_times": {"relaxation_and_ground_state": ["The learned potential PET-OMat, first guess at the structure, which DFT may not use (24 atoms): 9 s on 4 vCPUs (AMD EPYC).", "Our DFT code, r²SCAN single point, 2 runs (24 atoms): 14 s (108 k-points, light settings) and 31 s (32 k-points, spin-polarised) on 4 vCPUs (AMD EPYC).", "Our DFT code, r²SCAN single point, 14 runs (spin-polarised): from 9 s (24 atoms, 108 k-points, light settings) to 74 s (48 atoms, 108 k-points, light settings) on 16 vCPUs (AMD EPYC), summing to 6.6 min.", "Our DFT code, r²SCAN relaxation, 3 runs (24 atoms, 160 k-points, spin-polarised): from 39 s (8 steps) to 2.6 min (9 steps) on 16 vCPUs (AMD EPYC), summing to 4.3 min.", "Our DFT code, r²SCAN single point with band energies (24 atoms, 320 k-points, bands at 84 k-points, spin-polarised): 61 s on 16 vCPUs (AMD EPYC).", "Together these used 3.2 vCPU-hours."]}}